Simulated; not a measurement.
{"formula": "BaSrSiO4", "space_group": "P2_12_12_1", "property": "relaxed structure and formation energy", "method": {"name": "r²SCAN", "program": "dft", "known_error": "On oxides and halides in our tests, it missed measured formation enthalpies by 0.07 eV per atom and volumes by 1% on average. Its competing phases and elements may have used any of our builds. Put on one zero, their energies agreed within 0.13 meV per atom in nine of ten, but about one magnetic run in fifty ended in another state."}, "notes": ["A learned potential took the relaxation's first steps, and DFT finished it. No distortion of lower symmetry was looked for, except any that an order of spins or orbitals brings, so the crystal may be unstable against one.", "The hull is built from a list of measured and predicted phases of these elements, in the same method. Most of those were relaxed by a learned potential and then loosely by DFT, which in a few left the potential's cell as it was.", "A label such as O1 counts that element's sites, in the structure's order.", "The formation energy is relative to bcc Ba, fcc Sr (ferromagnetic in r²SCAN, unlike the real metal; the moments lower that metal by about 8 meV per Sr atom), diamond Si and O₂ molecules.", "Our list of phases has no other structure of this formula, so none was compared.", "The gap in r²SCAN is typically 20 to 30% too narrow, by our tests."], "structure": {"cell": {"a": 5.754, "b": 7.335, "c": 9.818}, "sites": [["Ba", "4a", 0.0119, 0.0877, 0.4147], ["Sr", "4a", 0.0152, 0.2508, 0.8031], ["Si", "4a", 0.0152, 0.5261, 0.419], ["O", "4a", 0.0072, 0.4335, 0.5717], ["O", "4a", 0.0622, 0.7434, 0.4304], ["O", "4a", 0.228, 0.9759, 0.1593], ["O", "4a", 0.2345, 0.4371, 0.3357]], "relaxed_in": "r²SCAN", "before_relaxation": {"source": "a guess, made by putting other elements into another crystal's structure, and relaxing or resizing it with learned potentials", "space_group": "P2_12_12_1", "cell": {"a": 5.779, "b": 7.334, "c": 9.811}, "sites": [["Ba", "4a", 0.0137, 0.0852, 0.4161], ["Sr", "4a", 0.0165, 0.2487, 0.8019], ["Si", "4a", 0.0178, 0.5258, 0.4179], ["O", "4a", 0.0083, 0.4294, 0.5694], ["O", "4a", 0.0763, 0.7411, 0.4336], ["O", "4a", 0.2264, 0.9829, 0.1609], ["O", "4a", 0.2319, 0.4349, 0.3317]]}}, "values": {"formation_energy_eV_per_atom": -3.295, "energy_above_hull_meV_per_atom": 0, "cohesive_energy_eV_per_atom": 6.13, "band_gap_eV": 5.72, "gap_is_direct": true, "least_direct_gap_eV": 5.72, "density_g_per_cm3": 5.08, "volume_Å3_per_atom": 14.8, "magnetic_order": "none", "dimensions_of_bonding": 3, "is_polar": false, "nearest_neighbours_Å": {"Si–O": 1.62, "Sr–O": 2.52, "Ba–O": 2.55}, "neighbours": {"Ba": "10 O (1 at 2.55 and 9 at 2.86 to 3.25 Å) and 4 Si at 3.22 to 3.43 Å [1 more O at 3.60 Å]", "Sr": "8 O at 2.52 to 2.73 Å", "Si": "4 O (1 at 1.62, 2 at 1.64 and 1 at 1.65 Å) [SiO₄ tetrahedron, angles 107 to 113°]", "O1, O3 and O4": "1 Si at 1.64 to 1.65 Å, 2 Sr at 2.52 to 2.72 Å and 3 Ba at 2.86 to 3.25 Å", "O2": "1 Si at 1.62 Å, 1 Ba at 2.55 Å and 2 Sr at 2.65 and 2.73 Å"}, "shortest_distances_of_other_pairs_Å": {"Sr–Si": 3.19, "Ba–Sr": 3.72, "Sr–Sr": 3.82}, "lowest_mixture_of_other_formulas": [{"formula": "Ba2SiO4", "space_group": "Pnma", "share_of_atoms": 0.5, "formation_energy_eV_per_atom": -3.263, "structure_is_from": "the Materials Project"}, {"formula": "Sr2SiO4", "space_group": "P2_1/c", "share_of_atoms": 0.5, "formation_energy_eV_per_atom": -3.296, "structure_is_from": "the Materials Project"}], "energy_above_that_mixture_meV_per_atom": -15}, "notes_on_the_results": {"notes": ["Through its 10 O, Ba shares faces with 2 Ba, 5 Sr and 1 Si, edges with 2 Ba, 1 Sr and 3 Si, and corners with 6 Ba, 3 Sr and 1 Si. Through its 8 O, Sr shares faces with 5 Ba and 2 Sr, edges with 1 Ba and 2 Si, and corners with 3 Ba, 2 Sr and 4 Si. Through its 4 O, Si shares a face with 1 Ba, edges with 3 Ba and 2 Sr, and corners with 1 Ba and 4 Sr.", "The relaxed crystal is itself among the listed phases, one built by analogy with a form of SrPbSiO₄.", "No moments survive from a start with parallel spins.", "The band gap is direct, at Γ."]}, "run_times": {"relaxation_and_ground_state": ["The learned potential PET-MAD, first guess at the structure, which DFT may not use (28 atoms): 13 s on 4 vCPUs (AMD EPYC).", "r²SCAN single point (28 atoms, 24 k-points, spin-polarised): 37 s on 4 vCPUs (AMD EPYC).", "r²SCAN single point (28 atoms, 90 k-points): 15 s on 16 vCPUs (AMD EPYC).", "r²SCAN relaxation (28 atoms, 24 k-points, 6 steps): 9 s on 16 vCPUs (AMD EPYC).", "r²SCAN single point with band energies (28 atoms, 24 k-points, bands at 57 k-points): 23 s on 16 vCPUs (AMD EPYC).", "r²SCAN single point with band energies (28 atoms, 24 k-points, bands at 4 k-points): 18 s on 4 vCPUs (AMD EPYC).", "Together these used 17 vCPU-minutes."]}}